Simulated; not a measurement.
{"material": "amorphous Lu₀.₈Si₀.₂O₁.₆ on GaAs", "family": "amorphous insulators on silicon, germanium and other cubic channels", "design": {"channel": "GaAs", "host": "Lu", "guest": "Si", "share": 0.2, "nitrogen": 0}, "what": "band alignment of amorphous Lu₀.₈Si₀.₂O₁.₆ and GaAs(001), as the mean of 10 stacks", "method": "A stack is periodic, with two abrupt interfaces on GaAs(001), and has no native oxide, interlayer, hydrogen or fixed charge. Both of the channel's faces end in Ga. The insulator has just enough extra anions to take the electrons of the faces' cut bonds. The insulator was melted and quenched between the faces by the learned potential PET-MAD, with every mass set to 25 u, under restraints that keep the channel whole, its back bonds free of anions, the anions apart and the film unpolarised. Then r²SCAN relaxed it for up to about eight steps at one k-point, with the channel's inner planes held, and lined up the two sides by the potentials at their atoms. The insulator's edges are medians over 6 cells of the glass alone, which PET-MAD quenched and r²SCAN relaxed. They are from PBE0 with 1/ε∞ of exact exchange, in one snapshot of PET-MAD's zero-point and 300 K vibrations. The channel's edges are HSE06's at r²SCAN's lattice, with the valence edge raised as spin–orbit coupling raises r²SCAN's. The code is our DFT code, but for the channel's lattice and spin–orbit shift and the glass's ε∞, which are VASP's. The optical permittivity is from r²SCAN in VASP.", "check_against_measurements": {"summary": "This method failed its check, against internal photoemission from one group on 12 channels and photoemission from seven groups on silicon. Between channels, a change in the insulator's conduction edge over the channel's valence edge was 0.68 eV off (root mean square), where 0.5 was allowed and predicting no change gives 0.70. A change of insulator was 0.69 eV off for electrons, against 0.64, and 0.87 for holes, against 0.92. Without silica, both were about twice as far off as predicting no change. Against internal photoemission, the conduction edges of insulators other than silica lay 0.5 eV too low on silicon, on average, and 0.5 eV too high on germanium. Barriers for holes were 0.7 eV too high on average, and Al₂O₃'s and HfO₂'s on silicon 0.9 to 2.3 eV too high. Nine of the alloy channels weren't compared, SiGe among them. The channel's gap, which the barrier for electrons subtracts, is unchecked, as are the density, the permittivity and the bonds.", "properties": {}}, "caveats": ["The potential feels no long-range field, and it sets where the ions near the interface end up, and so the interface's dipole. Melting eight pairs again in r²SCAN moved their mean barriers by up to 0.7 eV, and the standard errors leave that out.", "A stack has a gap if r²SCAN gives it over 0.3 eV at its one k-point. The others are averaged in, and the mean is unsound if they are the majority.", "By our own rule, a cell is partly crystallised if its cations' strongest Bragg peak is over half a perfect crystal's. Glassy ones have 0.15 to 0.4 of it, and some lie between.", "The hybrid's gaps of these glasses can miss those of real films by about 2 eV either way. Silica's is 9.9 eV against a measured 8.9 (Afanas'ev and Stesmans, 2000)."], "percent_of_stacks_with_a_gap": 100.0, "channel_gap_ev": 1.231, "values": {"electron_barrier_ev": 2.01, "hole_barrier_ev": 2.85, "insulator_gap_ev": 6.092, "density_g_cm3": 7.93, "optical_permittivity": 3.351}, "standard_errors_of_sampling": {"electron_barrier_ev": 0.138, "hole_barrier_ev": 0.129, "insulator_gap_ev": 0.13, "density_g_cm3": 0.054, "optical_permittivity": 0.019}, "standard_deviation_between_stacks_ev": 0.356, "with_the_glass_edges_from": {"r2scan": {"electron_barrier_ev": 1.336, "hole_barrier_ev": 1.525}, "hse06": {"electron_barrier_ev": 1.636, "hole_barrier_ev": 2.364}, "dielectric_dependent_pbe0_at_rest": {"electron_barrier_ev": 2.124, "hole_barrier_ev": 3.068}}, "partly_crystallised_but_counted_with_the_rest": {"stacks": "0 of 10", "cells_of_the_glass": "0 of 6"}, "definitions": "The barrier for holes is the channel's valence edge less the insulator's, and that for electrons is the insulator's conduction edge less the channel's. By our own rule, the glass's valence edge passes over one filled level for every 20 anions, which in oxides usually puts it 0.2 to 0.7 eV under the highest, and with nitrogen can put it further. Its conduction edge passes over up to as many empty levels that are spread over fewer than ten atoms.", "run_times": ["r²SCAN and HSE06 on the channel's crystal in our DFT code (8 atoms): 46 s on 16 vCPUs (Intel Xeon).", "melt, quench and vibrations of the glass with PET-MAD, 6 runs (104 atoms): 1,004 to 2,505 s each on 4 vCPUs (AMD EPYC, Intel Xeon).", "r²SCAN relaxation of the glass in our DFT code, 6 runs (104 atoms): 158 to 762 s each on 16 vCPUs (AMD EPYC, Intel Xeon).", "levels of the glass in our DFT code, once with HSE06 and twice with dielectric-dependent PBE0, 6 runs (104 atoms): 435 to 1,070 s each on 16 vCPUs (AMD EPYC, Intel Xeon).", "melt and quench of the insulator on the channel with PET-MAD, 10 runs (230 atoms): 577 to 2,145 s each on 16 vCPUs (AMD EPYC, Intel Xeon).", "r²SCAN relaxation of the stack in our DFT code, 10 runs (230 atoms): 329 to 894 s each on 16 vCPUs (AMD EPYC, Intel Xeon)."]}